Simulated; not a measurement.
{"formula": "Ti6VS12", "space_group": "C2/m", "property": "relaxed structure and formation energy", "method": {"name": "r²SCAN", "program": "dft", "known_error": "On magnetic metals in our tests, it missed measured formation enthalpies by 0.08 eV per atom and volumes by 2% on average. Its competing phases and elements may have used any of our builds. Put on one zero, their energies agreed within 0.13 meV per atom in nine of ten, but about one magnetic run in fifty ended in another state."}, "notes": ["A learned potential took the relaxation's first steps, and DFT finished it. No distortion of lower symmetry was looked for, except any that an order of spins or orbitals brings, so the crystal may be unstable against one.", "The hull is built from a list of measured and predicted phases of these elements, in the same method. Most of those were relaxed by a learned potential and then loosely by DFT, which in a few left the potential's cell as it was.", "In our tests the cohesive energies of 22 transition metals missed by 0.4 eV per atom on average, and a compound carries its elements' errors in proportion.", "The states at the Fermi level are averaged over about 0.1 eV.", "A label such as Ti1 counts that element's sites, in the structure's order.", "The formation energy is relative to ω-Ti (lower in r²SCAN than its usual form), bcc V and orthorhombic S₈.", "Our list of phases has no other structure of this formula, so none was compared.", "Without a U, r²SCAN can turn an insulating sulfide or selenide with moments into a metal, as r²SCAN did GaV₄S₈ in our tests, though most such metals had no gap in HSE06 either.", "r²SCAN can give a metal moments that are too large, or that the real one lacks, and can choose the wrong order."], "values": {"formation_energy_eV_per_atom": -1.536, "energy_above_hull_meV_per_atom": 2, "cohesive_energy_eV_per_atom": 5.13, "band_gap_eV": 0.0, "states_at_fermi_level_per_eV_per_atom": 0.29, "unenhanced_sommerfeld_coefficient_mJ_per_K2_per_mol_of_atoms": 0.69, "density_g_per_cm3": 3.37, "volume_Å3_per_atom": 18.72, "magnetic_order": "antiferromagnetic", "kind_of_order_is_decided_in_this_method": true, "net_moment_μB_per_formula_unit": 0.0, "dimensions_of_bonding": 3, "is_polar": false, "nearest_neighbours_Å": {"Ti–S": 2.37, "V–S": 2.46}, "neighbours": {"Ti1": "6 S at 2.37 to 2.51 Å and 1 V at 3.04 Å [TiS₆ octahedron, angles 85 to 94°]", "Ti2": "6 S at 2.41 to 2.47 Å [TiS₆ octahedron]", "V": "6 S at 2.46 Å and 2 Ti at 3.04 Å [VS₆ octahedron, angles 87 to 93°]", "S1 and S4": "3 Ti at 2.42 to 2.51 Å and 1 V at 2.46 Å", "S2 and S3": "3 Ti at 2.37 to 2.43 Å"}, "shortest_distances_of_other_pairs_Å": {"Ti–Ti": 3.38}, "lowest_mixture_of_other_formulas": [{"formula": "Ti4VS8", "space_group": "C2/m", "share_of_atoms": 0.684, "formation_energy_eV_per_atom": -1.557, "structure_is_by_analogy": true}, {"formula": "TiS2", "space_group": "P-3m1", "share_of_atoms": 0.316, "formation_energy_eV_per_atom": -1.498, "structure_is_from": "the Materials Project"}], "energy_above_that_mixture_meV_per_atom": 2}, "structure": {"cell": {"a": 13.096, "b": 10.286, "c": 5.918, "beta": 116.81}, "sites": [["Ti", "4i", 0.2596, 0, 0.269], ["Ti", "8j", 0.2488, 0.3317, 0.2492], ["V", "2a", 0, 0, 0], ["S", "4i", 0.1277, 0, 0.4581], ["S", "4i", 0.3692, 0, 0.0314], ["S", "8j", 0.1265, 0.3317, 0.46], ["S", "8j", 0.1282, 0.165, 0.9648]], "relaxed_in": "r²SCAN", "before_relaxation": {"source": "a guess, made by putting other elements into another crystal's structure, and relaxing or resizing it with learned potentials", "space_group": "C2/m", "cell": {"a": 13.063, "b": 10.218, "c": 5.907, "beta": 116.61}, "sites": [["Ti", "4i", 0.2574, 0, 0.2559], ["Ti", "8j", 0.2491, 0.3335, 0.2567], ["V", "2a", 0, 0, 0], ["S", "4i", 0.1266, 0, 0.4571], ["S", "4i", 0.3715, 0, 0.0316], ["S", "8j", 0.1263, 0.3319, 0.4597], ["S", "8j", 0.1287, 0.1661, 0.9636]]}}, "notes_on_the_results": {"notes": ["Through its 6 S, Ti1 shares a face with 1 V, and edges with 6 Ti. Through its 6 S, Ti2 shares edges with 6 Ti, and corners with 3 V. Through its 6 S, V shares faces with 2 Ti, and corners with 12 Ti.", "The relaxed crystal is itself among the listed phases, one built by analogy with a form of AgTi₆S₁₂."]}, "run_times": {"relaxation_and_ground_state": ["The learned potential PET-OMat, first guess at the structure, which DFT may not use (19 atoms): 7 s on 4 vCPUs (AMD EPYC).", "r²SCAN single point (19 atoms, 32 k-points, spin-polarised): 17 s on 4 vCPUs (AMD EPYC).", "r²SCAN single point, 14 runs: from 9 s (19 atoms, 147 k-points, light settings) to 1.7 min (38 atoms, 363 k-points, spin-polarised) on 16 vCPUs (AMD EPYC), summing to 8.8 min.", "r²SCAN relaxation, 2 runs (spin-polarised): 44 s (19 atoms, 147 k-points, 6 steps) and 67 s (38 atoms, 60 k-points, 8 steps) on 16 vCPUs (AMD EPYC).", "r²SCAN single point with band energies (38 atoms, 363 k-points, bands at 106 k-points, spin-polarised): 2.2 min on 16 vCPUs (AMD EPYC).", "Together these used 3.5 vCPU-hours."]}}